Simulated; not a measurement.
{"formula": "LiSrH3", "space_group": "Pm-3m", "property": "Bader charges", "method": {"name": "r²SCAN, with Bader's analysis of the density", "program": "our DFT code", "known_error": "In our tests on over 100 crystals, our DFT code's and VASP's mean charges of an element differed by 0.01 e in the median, and by about 0.3 e at most, in perchlorates, where our DFT code's match a calculation with all the electrons."}, "notes": ["A Bader charge is not an oxidation state: in a salt it's usually smaller, and in an alloy it also counts how the atoms share the space.", "Our own script averages the atoms' charges, and gives any maximum of the density on a bond between two like atoms of a non-metal or metalloid to those atoms.", "The remaining notes are on the crystal's structure and ground state.", "The gap in r²SCAN is typically 20 to 30% too narrow, by our tests."], "caution": "The crystal's structure or ground state is in some doubt; see the notes after the results.", "values": {"mean_charges_e": {"Li": 0.86, "Sr": 1.48, "H": -0.78}, "mean_basin_volumes_Å3": {"Li": 3.1, "Sr": 18.3, "H": 11.1}}, "structure": {"cell": {"a": 3.795}, "sites": [["Li", "1a", 0, 0, 0], ["Sr", "1b", 0.5, 0.5, 0.5], ["H", "3d", 0.5, 0, 0]], "relaxed_in": "r²SCAN", "starting_structure": "a calculated one from the Alexandria database"}, "ground_state": {"method": "r²SCAN", "program": "our DFT code", "energy_above_hull_meV_per_atom": 0, "magnetic_order": "none"}, "notes_on_the_results": {"notes": ["The remaining notes are on the crystal's structure and ground state.", "Learned potentials relaxed some other structures of this formula and put them higher, and DFT didn't calculate them, so one may still be lower."]}, "run_times": {"this_property": ["Our DFT code, r²SCAN single point with Bader charges (5 atoms, 686 k-points): 2 s on 4 vCPUs (Intel Xeon)."]}}